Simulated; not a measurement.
{"formula": "LiBeP", "space_group": "P4/nmm", "property": "point defect", "of": {"defect": "interstitial P"}, "method": {"name": "HSE06 supercell at one k-point, with the atoms held where r²SCAN left them after a search in PBEsol, and corrected for its size", "program": "VASP 6.6.1, with our DFT code for the band gap and the permittivities, and pydefect 0.10.1 for the correction"}, "notes": ["Charges from +1 to −3 were calculated, in a supercell of 60 atoms whose images lie 10.1 Å apart. There, at one mean-value k-point, away from Γ, VASP relaxed 15 defect structures with PBEsol, and then, with r²SCAN, the best at each charge that the defect held. A relaxation stops, often at its first step in the second functional, once it is predicted to gain under 4 meV more in the first or 8 meV in the second, and that gain is counted. One that runs out of steps may have up to 50 meV left. The size correction (after Kumagai and Oba) uses a static permittivity of 10.9 to 16.4 by axis.", "Only its likeliest places were calculated, so a lower one may have been missed. Only the nearest neighbours are listed, so longer bonds may be left out.", "The remaining notes are on the crystal's structure and ground state.", "The gap in r²SCAN is typically 20 to 30% too narrow, by our tests."], "structure": {"origin_choice": 2, "cell": {"a": 3.608, "c": 6.003}, "sites": [["Li", "2c", 0.25, 0.25, 0.3535], ["Be", "2a", 0.75, 0.25, 0], ["P", "2c", 0.25, 0.25, 0.783]], "relaxed_in": "r²SCAN", "starting_structure": "a measured one from the Crystallography Open Database"}, "values": {"host_band_gap_eV": 1.77, "stable_charges": [1, -1], "transition_levels": [{"charges": "+1/-1", "above_valence_band_eV": 0.72, "below_conduction_band_eV": 1.05}]}, "ground_state": {"method": "r²SCAN", "program": "our DFT code", "energy_above_hull_meV_per_atom": 0, "magnetic_order": "none"}, "notes_on_the_results": {"notes": ["VASP then ran HSE06 on three of the defect's structures and on the perfect cell, with the atoms held. Those are the states that were stable in r²SCAN or might become so, and the hybrid hasn't tested any other charge. The valence-band top is the perfect cell's highest level, moved by r²SCAN's step from its k-point to the true top, and the gap of 1.8 eV is HSE06's by our DFT code.", "As the Fermi level rises through the gap, the defect's charge goes from +1 to −1. (+1/−1) lies 0.72 eV above the valence-band top and 1.05 eV below the conduction-band bottom. It takes more than one electron at once (negative U), and there the charge 0 lies 0.20 eV higher.", "Counting from the valence-band top, the study from r²SCAN's energies, in the same gap, has (+1/−1) at 0.78 eV.", "At a charge of −1, it has 1 P at 2.05 Å and 5 Li at 2.13 to 2.45 Å, and one Li atom has moved 0.8 Å away from it. At a charge of +1, it has 2 P at 2.17 Å, 4 Li at 2.29 to 2.58 Å and 1 Be at 2.31 Å, and one Li atom has moved 0.9 Å away from it."], "on_the_method": {"known_error": "This sort of defect wasn't checked systematically, but donors' levels deeper than 0.1 eV were 0.3 eV from measured ones on average, and anion vacancies' 0.5 eV."}}, "run_times": {"this_property": ["Our DFT code, r²SCAN single point (6 atoms, 128 k-points): 7 s on 4 vCPUs (Intel Xeon Platinum 8259CL).", "Our DFT code, HSE06 single point with band energies (6 atoms, 128 k-points, bands at 3 k-points): 17 s on 16 vCPUs (AMD EPYC).", "Our DFT code, r²SCAN single point with band energies (6 atoms, 216 k-points, bands at 4 k-points): 5 s on 4 vCPUs (AMD EPYC).", "Our DFT code, r²SCAN DFPT Γ-point phonons, permittivity and Born charges with their ground state (6 atoms, 192 k-points, 600-point k-mesh for the density and further k-points of its own for the field's response): 35 s on 4 vCPUs (AMD EPYC).", "pydefect, finite-size charge corrections, 18 runs: 2 to 3 s each on 4 vCPUs, summing to 39 s.", "Its runs, timed or not, include those on the perfect crystal, and the semilocal search for the defect's structures."]}}